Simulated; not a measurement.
{"formula": "AgSCN", "space_group": "Pnnm", "property": "effective masses", "method": {"name": "r²SCAN without spin–orbit coupling or phonons, as the bare bands' conductivity masses, averaged over each edge's carriers at 300 K", "program": "The DFT code and BoltzTraP2 26.3.1", "known_error": "In our tests against HSE06 with spin–orbit coupling, r²SCAN's mean masses were 8% off for the electrons of 12 semiconductors and 13% off for the holes of nine, which were mostly too light."}, "notes": ["A carrier's mass is the harmonic mean over directions.", "The distance to the next band is the least at one k-point, among the states within 0.1 eV of the edge.", "The remaining notes are on the crystal's structure and ground state.", "r²SCAN puts Cu's and Ag's filled d levels too high, so such a compound's gap is typically 0.6 to 1.1 eV too narrow, and can close."], "structure": {"cell": {"a": 6.948, "b": 11.255, "c": 4.139}, "sites": [["Ag", "4g", 0.168, 0.1443, 0], ["C", "4g", 0.3463, 0.872, 0], ["N", "4g", 0.2495, 0.9567, 0], ["S", "4g", 0.4778, 0.7499, 0]], "relaxed_in": "r²SCAN", "starting_structure": "a calculated one from the Materials Project"}, "values": {"electron_mass_mₑ": 0.78, "electron_masses_by_direction_mₑ": {"along c": 0.5, "along b": 0.92, "along a": 1.4}, "electron_density_of_states_mass_mₑ": 0.86, "effective_density_of_conduction_states_at_300_K_per_cm3": 2e+19, "conduction_bottom_at": "Γ", "distance_to_the_next_conduction_band_eV": 0.36, "hole_mass_mₑ": 1.4, "hole_masses_by_direction_mₑ": {"along c": 1.3, "along a": 1.3, "along b": 1.4}, "hole_density_of_states_mass_mₑ": 2.1, "effective_density_of_valence_states_at_300_K_per_cm3": 7.8e+19, "valence_top_at": "Γ", "distance_to_the_next_valence_band_eV": 0.0}, "ground_state": {"method": "r²SCAN", "program": "dft", "energy_above_hull_meV_per_atom": 276, "magnetic_order": "none"}, "notes_on_the_results": {"notes": ["The remaining notes are on the crystal's structure and ground state.", "Another structure of this formula, a measured one (COD 8100412) in space group C2/c, lies 7 meV per atom below the crystal."]}, "run_times": {"this_property": ["r²SCAN single point with band energies, 6 runs (16 atoms, 30 k-points): from 9 s (bands at 40 k-points) to 35 s (bands at 320 k-points) on 16 vCPUs, summing to 2.0 min.", "BoltzTraP2, band interpolation and Boltzmann transport (16 atoms, 7 bands, 537 irreducible k-points): 11 s on 4 vCPUs (AMD EPYC).", "Together these used 32 vCPU-minutes."]}}